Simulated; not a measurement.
{"formula": "ScCo6Al5", "space_group": "Cmmm", "property": "electric field gradients and quadrupole couplings", "method": {"name": "r²SCAN", "program": "dft", "known_error": "In our tests on 74 crystals, none a known magnet or with a U, 83 quadrupole couplings lay typically 10% from the measured ones, but small ones can be far off, and in four salts with nearly degenerate d orbitals Fe's Mössbauer splittings were mostly 1.6 to 3 times too large."}, "notes": ["The gradients are for atoms at rest. Vzz is the tensor's principal value of largest size. A coupling is the size of eQVzz/h, for the isotope's tabulated quadrupole moment Q (Stone, IAEA, INDC(NDS)-0833, 2021). A site's number counts its element's sites in the structure's order.", "The gradients are those of the magnetic state, whose order, uneven filling of the orbitals or slight distortion can give a site a gradient or an asymmetry that the structure's symmetry forbids. Where it makes a site's atoms differ, the largest is given. An NQR line leaves out the hyperfine field of that order, which would split it.", "The remaining notes are on the crystal's structure and ground state.", "r²SCAN puts the magnetic metals Cr, Fe and Co too low in energy beside many of their compounds, so one that has been made can seem unstable, most of all where that element is among its competing phases.", "r²SCAN can give a metal moments that are too large, or that the real one lacks, and can choose the wrong order."], "caution": "Some of these results are doubtful; see the notes after them.", "structure": {"cell": {"a": 4.091, "b": 12.275, "c": 5.733}, "sites": [["Sc", "2a", 0, 0, 0], ["Co", "4l", 0, 0.5, 0.2609], ["Co", "8n", 0, 0.1702, 0.2572], ["Al", "2d", 0, 0, 0.5], ["Al", "4i", 0, 0.3314, 0], ["Al", "4j", 0, 0.3347, 0.5]], "relaxed_in": "r²SCAN", "starting_structure": "a calculated one from the Alexandria database"}, "values": {"sites": {"Sc": {"Vzz_1e21_V_per_m2": 0.33, "asymmetry": 0.42, "isotope": "45Sc", "quadrupole_coupling_size_MHz": 1.77, "highest_NQR_line_MHz": 0.373}, "Co1": {"Vzz_1e21_V_per_m2": 1.4, "asymmetry": 0.19, "isotope": "59Co", "quadrupole_coupling_size_MHz": 14.3, "highest_NQR_line_MHz": 3.05}, "Co2": {"Vzz_1e21_V_per_m2": 1.22, "asymmetry": 0.8, "isotope": "59Co", "quadrupole_coupling_size_MHz": 12.3, "highest_NQR_line_MHz": 2.47}, "Al1": {"Vzz_1e21_V_per_m2": -1.22, "asymmetry": 0.54, "Vzz_axis": "along c", "isotope": "27Al", "quadrupole_coupling_size_MHz": 4.34, "highest_NQR_line_MHz": 1.24}, "Al2": {"Vzz_1e21_V_per_m2": 0.57, "asymmetry": 0.45, "Vzz_axis": "along c", "isotope": "27Al", "quadrupole_coupling_size_MHz": 2.04, "highest_NQR_line_MHz": 0.589}, "Al3": {"Vzz_1e21_V_per_m2": -0.33, "asymmetry": 0.28, "Vzz_axis": "at 38° to its shortest bond (to Co)", "isotope": "27Al", "quadrupole_coupling_size_MHz": 1.16, "highest_NQR_line_MHz": 0.342}}}, "ground_state": {"method": "r²SCAN", "program": "dft", "energy_above_hull_meV_per_atom": 21, "magnetic_order": "antiferromagnetic"}, "notes_on_the_results": {"notes": ["By Löwdin's projections, Al1's p orbital along the axis of Vzz holds 0.93 electrons, and the two across it 0.80 each on average; Al2's p orbital along the axis of Vzz holds 0.78 electrons, and the two across it 0.86 each on average; Al3's p orbital along the axis of Vzz holds 0.83 electrons, and the two across it 0.81 each on average. These counts move charge from anions to cations, so they compare only between sites with like neighbours, and to about 0.03 electron. In our tests an imbalance of under 0.2 electron followed the gradient poorly.", "At Sc, Co1 and Co2, a coarser mesh of k-points may change the gradient by up to a quarter, or by 0.04 × 10²¹ V/m² where it is small.", "The remaining notes are on the crystal's structure and ground state.", "In its magnetic order, a distortion strains the crystal by up to 1.4%, which is averaged out in the structure that is given."]}, "run_times": {"this_property": ["r²SCAN single point with electric field gradients, 2 runs (24 atoms, spin-polarised): 53 s (288 k-points) and 1.9 min (640 k-points) on 16 vCPUs (AMD EPYC).", "r²SCAN single point (24 atoms, 288 k-points, spin-polarised): 1.8 min on 16 vCPUs (AMD EPYC).", "Together these used 72 vCPU-minutes."]}}